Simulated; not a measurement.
{"formula": "Sr2PdCuP2", "space_group": "P-6m2", "property": "orbital make-up of the electronic states", "method": {"name": "r²SCAN, with Löwdin's projections of the states", "program": "our DFT code", "known_error": "In our tests on 61 crystals, our DFT code and VASP agreed within 0.05 eV on a centre and 1 point on a share nine times in ten, but another choice of orbitals often changes a share by 10 to 60% of itself, and typically moves a centre by 0.1 eV, or by 0.3 for an early metal's d and 0.7 for a metal's p."}, "notes": ["Our DFT code projects the states on free atoms' orbitals, made orthogonal by Löwdin's method, and our own script averages over energy, so counts and shares are approximate.", "A shell's centre is the mean energy of the middle 80% of its filled states, over all its element's atoms, and its marks are the means around their 10% and 90% points. Its count includes its share of the bonds, so a formally empty shell has one too.", "Energies are from the Fermi level, and states are counted down to −12 eV, or −17 for P 3p. A shell may have gaps between its marks, so its centre is a mean and needn't be a level. Weight in a distant band can pull a mark far out, and the centre too.", "Densities of states are of both spins, and are converged to about 5%, except beside narrow peaks and in dips. Those at the Fermi level are averaged over about 0.1 eV, so beside a steep edge they take in its tail.", "The rest of the states lies in shells that aren't named, such as most elements' outer s, or in no orbital, as between the atoms. Most metals' empty p shells aren't projected on, so their neighbours' counts and shares take in part of that weight.", "The empty d shell of Sr is projected on for the shares, and not for the counts.", "The d shell of Sr is wide enough to take in part of the neighbours' states, so its weight at the Fermi level can be too high."], "values": {"filled_shells": {"Pd 4d": {"electrons_per_atom": 9.4, "centre_eV": -3.2, "lower_mark_eV": -4.8, "upper_mark_eV": -1.3}, "Cu 3d": {"electrons_per_atom": 9.8, "centre_eV": -2.93, "lower_mark_eV": -3.8, "upper_mark_eV": -1.7}, "P 3p": {"electrons_per_atom": 4.5, "centre_eV": -2.73, "lower_mark_eV": -4.9, "upper_mark_eV": -0.6}}, "states_at_the_fermi_level_per_eV_per_atom": 0.19, "mean_states_per_eV_per_atom_in_ranges_from_the_fermi_level": {"−1.5 to 0 eV": 0.63, "−0.3 to 0 eV": 0.26, "0 to 0.3 eV": 0.18, "0 to 1.5 eV": 0.22}, "shares_at_the_fermi_level_percent": {"P 3p": 47, "Pd 4d": 18, "Sr 4d": 15, "Cu 3d": 11, "the rest": 9}, "states_at_the_fermi_level_per_eV_per_atom_of_its_element": {"Sr 4d": 0.088, "Pd 4d": 0.21, "Cu 3d": 0.13, "P 3p": 0.27}}, "structure": {"cell": {"a": 4.118, "c": 8.746}, "sites": [["Sr", "2g", 0, 0, 0.2503], ["Pd", "1c", "1/3", "2/3", 0], ["Cu", "1f", "2/3", "1/3", 0.5], ["P", "1d", "1/3", "2/3", 0.5], ["P", "1e", "2/3", "1/3", 0]], "relaxed_in": "r²SCAN", "starting_structure": "a calculated one from the Open Quantum Materials Database"}, "ground_state": {"method": "r²SCAN", "program": "our DFT code", "energy_above_hull_meV_per_atom": 0, "magnetic_order": "none"}, "notes_on_the_results": {"notes": ["Within 1.5 eV of the Fermi level the density of states, per eV and atom and averaged over about 0.1 eV, is highest (0.89) at −1.35 eV. Within 1.5 eV of the Fermi level it is lowest (0.086) at +0.70 eV."]}, "run_times": {"this_property": ["Our DFT code, r²SCAN single point with density of states, 2 runs (6 atoms, 400 k-points, 2,592-point k-mesh for the density of states): 50 to 51 s each on 4 vCPUs (AMD EPYC).", "Of these, the runs added for the analysis of the shells (methods run: r²SCAN) used 3.4 vCPU-minutes.", "Of these, the runs added for the analysis of the Fermi level (methods run: r²SCAN) used 3.3 vCPU-minutes.", "A calculation may also rest on runs that weren't added for it."]}}